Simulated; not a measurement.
{"formula": "KNp2I6", "space_group": "P-31m", "property": "magnetic ground state among collinear orders", "method": {"name": "r²SCAN+rVV10", "program": "dft", "known_error": "On compounds of Ce, Yb and the actinides in our tests, it told rightly whether a magnet has a net moment or is an antiferromagnet in 29 of 41, and gave moments to 30 of 43 that have no magnetic order."}, "notes": ["The moments are spins alone, and a site's is that within a sphere whose radius is about 0.4 of its atom's shortest bond.", "The values with spin–orbit coupling rest on a further run, with no atom moved and the spins started along c. All the others leave it out. A small change in an actinide's spin doesn't show that the coupling matters little.", "The polarisation is averaged over about 0.1 eV.", "A partly filled 5f shell has several states in r²SCAN, and a calculation can end in one that is up to 0.1 eV per atom above the lowest, with another gap and another ranking of the magnetic orders. In our tests, r²SCAN's volumes for metals with moments on uranium, plutonium or americium ran from 6% too small to 15% too large.", "The moments on neptunium are the spins alone, without the orbital moment, which opposes the spin and is usually as large or larger. The real moments on neptunium, and their order, may be quite different, and in many such metals they vanish.", "Without a U, r²SCAN+rVV10 can turn an insulating oxide or halide with moments into a metal.", "r²SCAN+rVV10 can give a metal moments that are too large, or that the real one lacks, and can choose the wrong order."], "caution": "Some of these results are doubtful; see the notes after them.", "values": {"magnetic_order": "ferromagnetic", "kind_of_order_is_decided_in_this_method": false, "net_moment_μB_per_formula_unit": 9.0, "magnetisation_T": 0.26, "site_moments_μB": {"Np": 4.16}, "spin_polarisation_at_fermi_level_percent": 100, "whole_band_gap_of_the_insulating_spin_eV": 4.36, "with_spin_orbit": {"sizes_of_spin_moments_μB": {"Np": 3.99}, "net_spin_moment_μB_per_formula_unit": 8.77}, "without_it_on_the_same_k_points": {"sizes_of_spin_moments_μB": {"Np": 4.15}, "net_spin_moment_μB_per_formula_unit": 9.0}, "list_of_orders_from_another_structure_or_filling": [{"order": "parallel spins", "energy_meV_per_magnetic_atom": 0}, {"order": "spins opposed in none of the Np–Np pairs at 4.49 Å, none at 4.73 Å and all at 7.57 Å", "energy_meV_per_magnetic_atom": 0.9}, {"order": "spins opposed in none of the Np–Np pairs at 4.49 Å, all at 4.73 Å and none at 7.57 Å", "energy_meV_per_magnetic_atom": 36}, {"order": "spins opposed in all of the Np–Np pairs at 4.49 Å, none at 4.73 Å and all at 7.57 Å", "energy_meV_per_magnetic_atom": 85}]}, "structure": {"cell": {"a": 7.918, "c": 7.568}, "sites": [["K", "1a", 0, 0, 0], ["Np", "2d", "1/3", "2/3", 0.5], ["I", "6k", 0.3616, 0, 0.2511]], "relaxed_in": "r²SCAN+rVV10", "starting_structure": "a calculated one from the Alexandria database"}, "ground_state": {"method": "r²SCAN+rVV10", "program": "dft", "energy_above_hull_meV_per_atom": 86}, "notes_on_the_results": {"notes": ["By their coarse meshes of k-points, the list's energies can be several meV off.", "The runs in the list of orders had another structure, spin state or filling of the orbitals than the ground state, so their energies don't measure the coupling of its spins.", "The magnetic order is undecided, since the lowest states are too close to rank with confidence. One of them has opposed spins and no net moment, and the values are for another.", "This is the lowest state found from 18 collinear starts. The list's distances and energies, per Np, are from rougher runs with fewer k-points, on one structure close to the final one. With the two compared states relaxed and with the full k-points, the best other state lies 0.9 meV per Np higher. The list leaves out further states, from +131 up.", "Parallel spins gain 144 meV per Np on leaving the crystal's symmetry, under which the electrons share a degenerate level's orbitals equally. That comes from filling some of those orbitals rather than others, together with the distortion, and mostly from the filling if the atoms hardly move.", "Spin–orbit coupling, which the search of orders leaves out, splits an f shell's levels by itself, so the real crystal may gain nothing by distorting.", "A distortion to a lower symmetry strains the crystal by up to 0.9% and shifts atoms by up to 0.06 Å, which is averaged out in the structure that is given. Before that averaging, Np has 6 I (2 at 3.14, 2 at 3.15 and 2 at 3.18 Å).", "It is a half-metal, with its gap in the minority spin. DFT can miss strong correlation in the 5f bands of neptunium, so the real states at the Fermi level may be quite different."]}}